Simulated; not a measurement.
{"formula": "Sr4CaY3Te8", "space_group": "R-3m", "property": "electric field gradients and quadrupole couplings", "method": {"name": "r²SCAN+rVV10", "program": "dft", "known_error": "In our tests on 74 crystals, 83 quadrupole couplings of various elements lay typically 10% from the measured ones, and within 25% four times in five, though small ones can be far off."}, "notes": ["The gradients are for atoms at rest. Vzz is the tensor's principal value of largest size. A coupling is the size of eQVzz/h, for the isotope's tabulated quadrupole moment Q (Stone, IAEA, INDC(NDS)-0833, 2021). A site's number counts its element's sites in the structure's order.", "Spin–orbit coupling is left out, which can move the gradients at and beside Te. In our tests it moved some heavy elements' by next to nothing, and Bi's in Bi₂Se₃ by over half."], "values": {"sites": {"Sr1": {"Vzz_1e21_V_per_m2": -0.53, "asymmetry": 0.0, "isotope": "87Sr", "quadrupole_coupling_size_MHz": 3.94, "highest_NQR_line_MHz": 0.657}, "Sr2": {"Vzz_1e21_V_per_m2": -0.46, "asymmetry": 0.06, "isotope": "87Sr", "quadrupole_coupling_size_MHz": 3.42, "highest_NQR_line_MHz": 0.569}, "Ca": {"Vzz_1e21_V_per_m2": 0.05, "asymmetry": 0.0, "Vzz_axis": "along c", "isotope": "43Ca", "quadrupole_coupling_size_MHz": 0.047, "highest_NQR_line_MHz": 0.01}, "Y": {"Vzz_1e21_V_per_m2": 0.32, "asymmetry": 0.48}, "Te1": {"Vzz_1e21_V_per_m2": -0.49, "asymmetry": 0.0}, "Te2": {"Vzz_1e21_V_per_m2": -3.1, "asymmetry": 0.16}}}, "structure": {"cell": {"a": 8.994, "c": 22.394}, "sites": [["Sr", "3a", 0, 0, 0], ["Sr", "9e", 0.5, 0, 0], ["Ca", "3b", 0, 0, 0.5], ["Y", "9d", 0.5, 0, 0.5], ["Te", "6c", 0, 0, 0.244], ["Te", "18h", 0.1653, 0.8347, 0.0891]], "relaxed_in": "r²SCAN+rVV10", "starting_structure": "a calculated one from the Alexandria database"}, "ground_state": {"method": "r²SCAN+rVV10", "program": "dft", "energy_above_hull_meV_per_atom": 33, "magnetic_order": "none"}, "notes_on_the_results": {"notes": ["At Sr1, Sr2, Y, Te1 and Te2, a coarser mesh of k-points may change the gradient by up to a quarter, or by 0.04 × 10²¹ V/m² where it is small."]}, "run_times": {"this_property": ["r²SCAN+rVV10 single point with electric field gradients, 2 runs (16 atoms): 13 s (6×6×6 k-mesh) and 17 s (7×7×7 k-mesh) on 16 vCPUs (AMD EPYC)."]}}